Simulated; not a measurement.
{"formula": "LuAsP4", "space_group": "P2_1/m", "property": "spin–orbit splittings at the band edges", "method": {"name": "r²SCAN with spin–orbit coupling", "program": "dft", "known_error": "In our tests on 11 semiconductors with no atom heavier than tellurium, r²SCAN's split-off energies were typically 5% under the measured ones (in Carrier and Wei, arXiv:cond-mat/0403409), while its gaps are usually too narrow, and its spin splittings have had only one test against measurement (Sakano et al., arXiv:1205.3005)."}, "notes": ["The bands, and so the gap, were made self-consistent with spin–orbit coupling, with no atom moved.", "The crystal has an inversion, which with time reversal keeps every level twofold, so no band's spins are split.", "Coordinates of k are in the reciprocal axes of the conventional cell."], "caution": "The crystal's structure or ground state is in some doubt; see the notes after the results.", "values": {"r²SCAN_gap_without_the_coupling_eV": 0.44, "r²SCAN_gap_with_the_coupling_eV": 0.44, "valence_top_at": "zone-boundary point k = (0.5, 0, 0)", "conduction_bottom_at": "near k = (0, 0.15, 0.5)", "valence_spin_splitting_meV": 0, "valence_spin_splitting_coefficient_α_eV_Å": 0, "conduction_spin_splitting_meV": 0, "conduction_spin_splitting_coefficient_α_eV_Å": 0}, "structure": {"cell": {"a": 4.953, "b": 9.42, "c": 5.342, "beta": 102.05}, "sites": [["Lu", "2e", 0.0161, 0.25, 0.1569], ["As", "2e", 0.746, 0.25, 0.6144], ["P", "4f", 0.2851, 0.0257, 0.9053], ["P", "4f", 0.3825, 0.0904, 0.5455]], "relaxed_in": "r²SCAN", "starting_structure": "a calculated one, made by putting other elements into a structure from the Materials Project or the Crystallography Open Database and relaxing it with the learned potential PET-OMat"}, "ground_state": {"method": "r²SCAN", "program": "dft", "energy_above_hull_meV_per_atom": 27, "magnetic_order": "none"}, "notes_on_the_results": {"notes": ["Without the coupling, neither edge is a threefold level that lies clear of the other bands, so no split-off energy is given.", "The remaining notes are on the crystal's structure and ground state.", "In r²SCAN, a gap as narrow as this crystal's is often half the real one, or less."]}, "run_times": {"this_property": ["r²SCAN+SOC single point with band energies (12 atoms, 60 k-points, with a search for the band edges over many further k-points): 46 s on 16 vCPUs (Intel Xeon)."]}}